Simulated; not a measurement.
{"material": "Nb on In₂AsP(001)", "family": "semiconductors under one contact", "design": {"semiconductor": "In2AsP", "face": "(001)", "contact": "Nb"}, "name": "Nb on In₂AsP(001)", "semiconductor": "In2AsP", "semiconductor_face": "(001)", "contact": "Nb", "contact_structure": "bcc", "contact_space_group": "Im-3m", "spin": "none, so any magnetic order is left out", "terminating_element": null, "segregated_element": null, "method": "Periodic cells of alternating semiconductor and contact, each with two interfaces and its own orientation of the contact, which takes the strain. The learned potential PET-MAD chose each cell's endings and arrangement. Our DFT code then relaxed all but the semiconductor's middle in r²SCAN (PAW, 480 eV). A barrier joins r²SCAN's Fermi level to the bulk's HSE06 band edges through the electrostatic potential in that middle, with spin–orbit coupling in the valence edge. It and the interface energy are means of the cell's two interfaces. The interface energy is against the bulk semiconductor and the strained contact, whose strain energy is the learned potential's, at the chemical potentials given, which are in the middle of any range that is left free, and against the pure element for any added atoms. That with no reservoir has each cell at the potentials that favour it least, of those that the two crystals allow with the difference between the two mixed elements held as given. A relaxation has settled once its forces are under 0.12 eV/Å and the next step promises under 0.03 eV, or once they are under 0.35 eV/Å and two steps have gained under 0.03 eV.", "check_against_measurements": {"summary": "The calculated electron barriers were compared with 84 published values, for cleanly laid metals and a few silicides on 16 semiconductors, and their difference between two semiconductors under one contact was 0.42 eV off (root mean square), or 0.38 eV without two partly finished cases. Diamond, SiC, GaN and ZnO were then set aside, as their barriers had been 0.6 to 1.2 eV off in separate checks of changing the contact, and on the other eleven it was 0.30 eV off, against 0.58 eV for predicting none, with barriers that were 0.16 eV too low on average, and nearly 0.4 eV on ZnS, ZnTe and CdTe. The difference between two contacts on one III–V crystal was worse than predicting none, and so was that between two nitrides or other such compounds on Si or Ge. On Ge, counting a later comparison, six of the seven contacts that were calculated under 0.35 eV measure 0.49 to 0.60. The ordered alloys, InAs, GaSb, AlSb, AlP, BP, BAs, BeTe, CdSe, the polar faces of CdS, compound contacts on any of these but Si and Ge, hole barriers, interface energies and the effect of changing the face are unchecked.", "properties": {"electron barrier": {"bar": "missed, with an error in a change of 0.42 eV, against a bar of 0.40 and 1.50 for predicting no change, once two partly finished cases are counted", "least_change_taken_as_resolved": "0.45 eV"}}, "failed": {"a barrier's change between two contacts on one III–V crystal": "an error in a change of 0.22 eV, against a bar of 0.40 and 0.17 for predicting no change", "a barrier's change between two nitrides or other such compounds on Si or Ge": "an error in a change of 0.36 eV, against a bar of 0.40 and 0.26 for predicting no change"}}, "notes": ["arsenic's chemical potential is against its layers as r²SCAN relaxed them, which lie much further apart than in grey arsenic", "every interface is clean and at 0 K; the search lets the outer 3 to 4 Å of each crystal mix, which for a reactive metal can take up most or all of the contact, as that may be only 11 Å thick", "the search is short and can miss the lowest arrangement, and the barriers have no image lowering or band bending", "the k-mesh is shifted to leave out the zone's centre, so states at a band's very edge aren't sampled; a negative barrier means that the Fermi level lies in the band, and its size is rough", "VASP supplied the band edges' small steps from the k-mesh to the true extrema, and the spin–orbit shift", "the two mixed elements' chemical potentials differ as the energies of formation of InAs and InP do, or as nearly as the contact allows", "In₂AsP is an ordered crystal, which stands for the alloy with equal parts"], "caution": "Some of these results are doubtful; see the notes after them.", "electron_barrier_eV": 0.03, "hole_barrier_eV": 0.72, "hse06_band_gap_eV": 0.75, "interface_energy_J_per_m2": -0.77, "interface_energy_with_no_reservoir_J_per_m2": -0.47, "values_are": "means over the cells", "cells_without_a_result": 0, "barrier_standard_error_eV": 0.14, "barrier_standard_error_is": "from the 0.14 eV by which such a contact's cells usually scatter", "chemical_potentials_against_the_elements_eV": {"In": -0.37, "As": -0.39, "P": -0.37, "Nb": 0.0}, "cells": [{"contact_face": "(100)", "contact_strains_percent": [1.7, 1.7], "area_angstrom2": 90.2, "formula": "As26In45Nb64P28", "electron_barrier_eV": 0.03, "hole_barrier_eV": 0.72, "interface_energy_J_per_m2": -0.77, "rough_electron_barriers_at_the_semiconductors_upper_and_lower_faces_from_the_field_in_its_middle_eV": [0.13, -0.07], "k_mesh": [4, 4, 1], "largest_force_eV_per_angstrom": 0.063, "relaxation_settled": true, "thickest_mixed_layer_angstrom": 0.0, "contact_atoms": 64, "contact_atoms_over_3.6_angstrom_from_the_semiconductors": 34, "structure_from_the_learned_potential": {"lattice_angstrom": [[-8.495, 4.248, 0.0], [-4.247, -8.496, 0.0], [-0.927, -2.928, 41.75]], "species": ["Nb", "Nb", "Nb", "Nb", "Nb", "Nb", "Nb", "Nb", "Nb", "Nb", "Nb", "Nb", "Nb", "Nb", "Nb", "Nb", "Nb", "Nb", "Nb", "Nb", "Nb", "Nb", "Nb", "Nb", "P", "P", "P", "P", "P", "P", "P", "In", "In", "In", "In", "In", "As", "As", "As", "As", "As", "In", "In", "In", "In", "In", "P", "P", "P", "P", "P", "In", "In", "In", "In", "In", "As", "As", "As", "As", "As", "In", "In", "In", "In", "In", "P", "P", "P", "P", "P", "In", "In", "In", "In", "In", "As", "As", "As", "As", "As", "In", "In", "In", "In", "In", "P", "P", "P", "P", "P", "In", "In", "In", "In", "In", "As", "As", "As", "As", "As", "In", "In", "In", "In", "In", "P", "P", "P", "P", "P", "In", "In", "In", "In", "In", "As", "As", "As", "As", "As", "As", "P", "Nb", "Nb", "Nb", "Nb", "Nb", "Nb", "Nb", "Nb", "Nb", "Nb", "Nb", "Nb", "Nb", "Nb", "Nb", "Nb", "Nb", "Nb", "Nb", "Nb", "Nb", "Nb", "Nb", "Nb", "Nb", "Nb", "Nb", "Nb", "Nb", "Nb", "Nb", "Nb", "Nb", "Nb", "Nb", "Nb", "Nb", "Nb", "Nb", "Nb"], "cartesian_positions_angstrom": [[-9.349, 1.406, -18.299], [-6.182, 2.452, -18.312], [-1.916, 0.325, -18.288], [-11.485, -2.866, -18.304], [-7.229, -4.983, -18.305], [-4.047, -3.913, -18.306], [-8.286, -1.79, -18.299], [-5.107, -0.728, -18.29], [-9.332, -3.902, -16.754], [-10.391, -0.729, -16.744], [-2.969, -1.776, -16.724], [-5.099, -6.037, -16.722], [-6.172, -2.837, -16.724], [-7.243, 0.318, -16.718], [-4.035, 1.39, -16.714], [-8.289, 3.519, -16.672], [-6.14, 2.434, -15.074], [-9.354, 1.398, -14.996], [-1.893, 0.355, -14.988], [-11.467, -2.828, -15.008], [-7.201, -4.955, -14.965], [-4.033, -3.889, -14.935], [-5.09, -0.716, -14.906], [-8.276, -1.792, -14.859], [-10.428, -0.725, -14.16], [-9.429, -3.985, -14.146], [-6.138, -2.838, -14.096], [-2.915, -1.767, -14.09], [-4.022, 1.451, -14.095], [-7.228, 0.438, -14.08], [-5.079, -6.051, -14.08], [-8.435, 4.074, -12.59], [-4.222, -4.118, -12.06], [-4.241, -0.246, -11.994], [-8.45, -0.619, -11.846], [-8.496, -3.524, -11.751], [-1.973, -0.019, -10.67], [-10.777, -4.218, -10.604], [-6.33, -4.246, -10.472], [-2.116, -4.222, -10.469], [-6.328, 0.022, -10.412], [-6.374, 2.211, -8.95], [-10.655, -2.132, -8.945], [-6.373, -6.442, -8.982], [-6.354, -2.122, -8.892], [-2.107, -2.058, -8.962], [-8.495, -6.372, -7.501], [-8.495, -2.124, -7.501], [-4.247, -6.372, -7.501], [-4.247, -2.124, -7.501], [-8.495, 2.124, -7.501], [-8.495, -4.248, -6.048], [-8.495, 0.0, -6.048], [-4.247, -4.248, -6.048], [-4.247, 0.0, -6.048], [0.0, 0.0, -6.048], [-10.618, -4.248, -4.501], [-10.618, 0.0, -4.501], [-6.371, -4.248, -4.501], [-6.371, 0.0, -4.501], [-2.124, 0.0, -4.501], [-6.371, 2.124, -2.952], [-10.618, -2.124, -2.952], [-6.371, -6.372, -2.952], [-6.371, -2.124, -2.952], [-2.124, -2.124, -2.952], [-8.495, -6.372, -1.5], [-8.495, -2.124, -1.5], [-4.247, -6.372, -1.5], [-4.247, -2.124, -1.5], [-8.495, 2.124, -1.5], [-8.495, -4.248, -0.047], [-8.495, 0.0, -0.047], [-4.247, -4.248, -0.047], [-4.247, 0.0, -0.047], [0.0, 0.0, -0.047], [-10.618, -4.248, 1.5], [-10.618, 0.0, 1.5], [-6.371, -4.248, 1.5], [-6.371, 0.0, 1.5], [-2.124, 0.0, 1.5], [-6.371, 2.124, 3.048], [-10.618, -2.124, 3.048], [-6.371, -6.372, 3.048], [-6.371, -2.124, 3.048], [-2.124, -2.124, 3.048], [-8.495, -6.372, 4.501], [-8.495, -2.124, 4.501], [-4.247, -6.372, 4.501], [-4.247, -2.124, 4.501], [-8.495, 2.124, 4.501], [-8.495, -4.248, 5.954], [-8.495, 0.0, 5.954], [-4.247, -4.248, 5.954], [-4.247, 0.0, 5.954], [0.0, 0.0, 5.954], [-10.618, -4.248, 7.501], [-10.618, 0.0, 7.501], [-6.371, -4.248, 7.501], [-6.371, 0.0, 7.501], [-2.124, 0.0, 7.501], [-6.35, 2.128, 9.043], [-10.621, -2.135, 9.087], [-6.306, -6.347, 9.018], [-6.406, -2.1, 9.065], [-2.171, -2.163, 9.018], [-8.508, 2.052, 10.439], [-8.45, -6.292, 10.471], [-4.29, -2.228, 10.533], [-4.233, -6.324, 10.574], [-8.509, -2.124, 10.597], [-3.558, -0.019, 11.55], [-0.696, -0.045, 11.695], [-7.806, -4.249, 11.97], [-8.799, 0.029, 12.032], [-4.815, -4.268, 12.196], [-8.183, 2.737, 14.042], [-10.352, -1.581, 14.067], [-2.974, -2.624, 14.091], [-7.034, -0.597, 14.105], [-4.01, 0.612, 14.144], [-5.064, -6.796, 14.173], [-9.24, -4.718, 14.293], [-9.261, 0.575, 15.028], [-1.847, -0.492, 15.163], [-3.957, -4.73, 15.202], [-6.103, 1.679, 15.186], [-11.373, -3.668, 15.19], [-7.17, -5.763, 15.275], [-8.221, -2.627, 15.274], [-5.002, -1.558, 15.327], [-10.325, -1.54, 16.86], [-8.229, 2.712, 16.865], [-6.079, -3.673, 16.884], [-2.872, -2.608, 16.891], [-7.164, -0.473, 16.898], [-3.958, 0.58, 16.905], [-5.034, -6.868, 16.933], [-9.278, -4.731, 16.947], [-9.268, 0.579, 18.463], [-3.951, -4.728, 18.492], [-6.102, 1.639, 18.497], [-1.831, -0.494, 18.498], [-11.399, -3.669, 18.505], [-8.21, -2.595, 18.502], [-7.141, -5.791, 18.51], [-5.019, -1.546, 18.514], [-2.878, -2.611, 20.16], [-8.198, 2.699, 20.157], [-5.002, -6.853, 20.16], [-10.318, -1.536, 20.16], [-7.139, -0.477, 20.158], [-3.946, 0.576, 20.17], [-9.259, -4.726, 20.162], [-6.064, -3.664, 20.167], [-3.922, -4.723, 21.782], [-9.237, 0.585, 21.782], [-1.799, -0.483, 21.788], [-11.361, -3.662, 21.78], [-8.174, -2.597, 21.78], [-4.988, -1.542, 21.776], [-6.054, 1.646, 21.776], [-7.107, -5.786, 21.78]]}, "structure_relaxed_in_r2scan": {"lattice_angstrom": [[-8.495, 4.248, 0.0], [-4.247, -8.496, 0.0], [-0.913, -2.94, 41.686]], "species": ["Nb", "Nb", "Nb", "Nb", "Nb", "Nb", "Nb", "Nb", "Nb", "Nb", "Nb", "Nb", "Nb", "Nb", "Nb", "Nb", "Nb", "Nb", "Nb", "Nb", "Nb", "Nb", "Nb", "Nb", "P", "P", "P", "P", "P", "P", "P", "In", "In", "In", "In", "In", "As", "As", "As", "As", "As", "In", "In", "In", "In", "In", "P", "P", "P", "P", "P", "In", "In", "In", "In", "In", "As", "As", "As", "As", "As", "In", "In", "In", "In", "In", "P", "P", "P", "P", "P", "In", "In", "In", "In", "In", "As", "As", "As", "As", "As", "In", "In", "In", "In", "In", "P", "P", "P", "P", "P", "In", "In", "In", "In", "In", "As", "As", "As", "As", "As", "In", "In", "In", "In", "In", "P", "P", "P", "P", "P", "In", "In", "In", "In", "In", "As", "As", "As", "As", "As", "As", "P", "Nb", "Nb", "Nb", "Nb", "Nb", "Nb", "Nb", "Nb", "Nb", "Nb", "Nb", "Nb", "Nb", "Nb", "Nb", "Nb", "Nb", "Nb", "Nb", "Nb", "Nb", "Nb", "Nb", "Nb", "Nb", "Nb", "Nb", "Nb", "Nb", "Nb", "Nb", "Nb", "Nb", "Nb", "Nb", "Nb", "Nb", "Nb", "Nb", "Nb"], "cartesian_positions_angstrom": [[-9.376, 1.424, -18.257], [-6.203, 2.479, -18.314], [-1.936, 0.339, -18.267], [-11.518, -2.85, -18.29], [-7.255, -4.966, -18.282], [-4.072, -3.905, -18.289], [-8.315, -1.775, -18.29], [-5.129, -0.715, -18.283], [-9.375, -3.913, -16.734], [-10.426, -0.716, -16.749], [-2.998, -1.764, -16.683], [-5.136, -6.053, -16.698], [-6.2, -2.835, -16.695], [-7.269, 0.345, -16.704], [-4.078, 1.398, -16.713], [-8.33, 3.529, -16.607], [-6.176, 2.439, -15.068], [-9.424, 1.397, -14.988], [-1.976, 0.364, -14.986], [-11.489, -2.808, -15.02], [-7.23, -4.962, -14.961], [-4.071, -3.896, -14.926], [-5.158, -0.724, -14.927], [-8.316, -1.79, -14.893], [-10.454, -0.728, -14.129], [-9.461, -3.968, -14.13], [-6.176, -2.84, -14.025], [-2.984, -1.764, -13.997], [-4.084, 1.452, -14.049], [-7.273, 0.435, -14.06], [-5.123, -6.067, -14.028], [-8.453, 4.098, -12.603], [-4.236, -4.14, -12.066], [-4.204, -0.176, -11.984], [-8.447, -0.649, -11.86], [-8.524, -3.51, -11.756], [-1.952, -0.014, -10.651], [-10.79, -4.243, -10.605], [-6.357, -4.26, -10.485], [-2.109, -4.226, -10.482], [-6.318, 0.004, -10.43], [-6.369, 2.188, -8.96], [-10.662, -2.142, -8.965], [-6.372, -6.432, -8.979], [-6.349, -2.138, -8.91], [-2.107, -2.07, -8.968], [-8.495, -6.372, -7.501], [-8.495, -2.124, -7.501], [-4.247, -6.372, -7.501], [-4.247, -2.124, -7.501], [-8.495, 2.124, -7.501], [-8.495, -4.248, -6.048], [-8.495, 0.0, -6.048], [-4.247, -4.248, -6.048], [-4.247, 0.0, -6.048], [0.0, 0.0, -6.048], [-10.618, -4.248, -4.501], [-10.618, 0.0, -4.501], [-6.371, -4.248, -4.501], [-6.371, 0.0, -4.501], [-2.124, 0.0, -4.501], [-6.371, 2.124, -2.952], [-10.618, -2.124, -2.952], [-6.371, -6.372, -2.952], [-6.371, -2.124, -2.952], [-2.124, -2.124, -2.952], [-8.495, -6.372, -1.5], [-8.495, -2.124, -1.5], [-4.247, -6.372, -1.5], [-4.247, -2.124, -1.5], [-8.495, 2.124, -1.5], [-8.495, -4.248, -0.047], [-8.495, 0.0, -0.047], [-4.247, -4.248, -0.047], [-4.247, 0.0, -0.047], [0.0, 0.0, -0.047], [-10.618, -4.248, 1.5], [-10.618, 0.0, 1.5], [-6.371, -4.248, 1.5], [-6.371, 0.0, 1.5], [-2.124, 0.0, 1.5], [-6.371, 2.124, 3.048], [-10.618, -2.124, 3.048], [-6.371, -6.372, 3.048], [-6.371, -2.124, 3.048], [-2.124, -2.124, 3.048], [-8.495, -6.372, 4.501], [-8.495, -2.124, 4.501], [-4.247, -6.372, 4.501], [-4.247, -2.124, 4.501], [-8.495, 2.124, 4.501], [-8.495, -4.248, 5.954], [-8.495, 0.0, 5.954], [-4.247, -4.248, 5.954], [-4.247, 0.0, 5.954], [0.0, 0.0, 5.954], [-10.618, -4.248, 7.501], [-10.618, 0.0, 7.501], [-6.371, -4.248, 7.501], [-6.371, 0.0, 7.501], [-2.124, 0.0, 7.501], [-6.353, 2.123, 9.048], [-10.632, -2.134, 9.091], [-6.315, -6.348, 9.041], [-6.4, -2.096, 9.078], [-2.187, -2.165, 9.034], [-8.514, 2.059, 10.438], [-8.475, -6.283, 10.474], [-4.293, -2.205, 10.552], [-4.229, -6.319, 10.586], [-8.52, -2.131, 10.585], [-3.55, 0.007, 11.569], [-0.708, -0.04, 11.701], [-7.816, -4.244, 11.965], [-8.759, 0.025, 12.0], [-4.896, -4.26, 12.171], [-8.155, 2.744, 14.034], [-10.332, -1.548, 14.035], [-2.935, -2.615, 14.055], [-7.022, -0.584, 14.075], [-3.954, 0.624, 14.149], [-5.027, -6.76, 14.156], [-9.184, -4.679, 14.285], [-9.24, 0.592, 15.058], [-1.804, -0.471, 15.193], [-3.927, -4.704, 15.247], [-6.054, 1.694, 15.192], [-11.34, -3.638, 15.199], [-7.124, -5.744, 15.292], [-8.181, -2.59, 15.297], [-4.976, -1.553, 15.307], [-10.296, -1.527, 16.884], [-8.17, 2.732, 16.857], [-6.043, -3.644, 16.858], [-2.855, -2.581, 16.877], [-7.116, -0.451, 16.882], [-3.929, 0.592, 16.921], [-4.999, -6.839, 16.923], [-9.235, -4.71, 16.943], [-9.23, 0.6, 18.463], [-3.927, -4.71, 18.475], [-6.053, 1.665, 18.512], [-1.799, -0.46, 18.495], [-11.358, -3.656, 18.511], [-8.175, -2.584, 18.472], [-7.11, -5.77, 18.53], [-4.982, -1.517, 18.479], [-2.844, -2.601, 20.11], [-8.191, 2.712, 20.102], [-4.984, -6.83, 20.126], [-10.296, -1.519, 20.128], [-7.13, -0.463, 20.115], [-3.928, 0.596, 20.16], [-9.25, -4.708, 20.138], [-6.033, -3.649, 20.15], [-3.926, -4.715, 21.79], [-9.232, 0.591, 21.748], [-1.804, -0.466, 21.757], [-11.363, -3.648, 21.764], [-8.164, -2.592, 21.763], [-4.986, -1.54, 21.739], [-6.058, 1.661, 21.748], [-7.109, -5.766, 21.792]]}}], "notes_on_the_results": {"notes": ["in cell 1 the two interfaces together are rich in the semiconductor's anions, as the search could choose among a face's endings and add atoms; a real contact with fewer to draw on could have another barrier", "at electron barriers under 0.10 eV the Fermi level is inside r²SCAN's own conduction band, whose electrons may hold the barrier up", "a negative interface energy may mean that the two crystals gain by reacting, or may come from where a free chemical potential was put in its range. The barrier is that of the arrangements found, and another search could give a different one", "the search could add or remove atoms at the chemical potentials given, as if from a reservoir, and the interface energy includes what that gained; had the two crystals been their only source, with pure elements left over or the alloy's proportions shifted, the same cells would give −0.47 J/m², or less if those elements reacted in turn", "along (001) this ordered alloy is a stack of pure planes, and the search tried only three of each face's four endings, so which parent compound's layer meets the contact, and a surplus of up to a plane, may come from that limit or from only a slight preference"]}, "run_times": ["structure search with the learned potential PET-MAD, 5 runs (98 to 171 atoms): 489 to 850 s each on 16 vCPUs (AMD EPYC).", "r²SCAN relaxation in our DFT code (163 atoms): 560 s on 16 vCPUs (Intel Xeon).", "r²SCAN single point in our DFT code (163 atoms): 847 s on 60 vCPUs (Intel Xeon)."]}